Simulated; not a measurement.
{"formula": "C2H10Li2N2O8S2", "space_group": "C2/c", "property": "band gap under pressure", "method": {"name": "r²SCAN+rVV10, from cells of slightly less and more volume with the shape and atoms relaxed, at 0 K", "program": "dft", "known_error": "In our tests of r²SCAN on nine mostly stiff crystals without moments, the gap's dE/d ln V was on average 1.0 eV from the measured one and its dE/dP 7 meV per GPa, though a soft crystal's error per GPa can be many times that."}, "notes": ["Its molecules, chains or layers are only weakly bound to one another, so the modulus, and any slope per GPa, is rough.", "The remaining notes are on the crystal's structure and ground state.", "The gap in r²SCAN+rVV10 is typically 20 to 30% too narrow, by our tests."], "structure": {"cell": {"a": 18.25, "b": 4.819, "c": 10.123, "beta": 99.85}, "sites": [["Li", "8f", 0.2469, 0.0544, 0.1494], ["C", "8f", 0.0127, 0.4904, 0.0753], ["O", "8f", 0.0883, 0.0312, 0.7872], ["O", "8f", 0.1592, 0.0262, 0.0133], ["O", "8f", 0.1639, 0.3658, 0.3674], ["O", "8f", 0.2234, 0.0637, 0.8225], ["N", "8f", 0.0948, 0.4855, 0.6068], ["H", "8f", -0.0024, 0.2912, 0.1148], ["H", "8f", 0.0111, 0.3424, 0.8726], ["H", "8f", 0.113, 0.2926, 0.5827], ["H", "8f", 0.1134, 0.4844, 0.2083], ["H", "8f", 0.1198, 0.3655, 0.0561], ["S", "8f", 0.1574, 0.0576, 0.3705]], "relaxed_in": "r²SCAN+rVV10", "starting_structure": "a measured one from the Crystallography Open Database"}, "values": {"gap_slope_with_pressure_meV_per_GPa": 155, "gap_slope_with_log_volume_eV": -5.45, "least_direct_gap_slope_with_log_volume_eV": -5.51, "hydrostatic_bulk_modulus_GPa": 35.2}, "ground_state": {"method": "r²SCAN+rVV10", "program": "dft", "energy_above_hull_meV_per_atom": 52, "band_gap_eV": 6.46, "magnetic_order": "none"}, "notes_on_the_results": {"notes": ["With 2% less and more volume (steps of 0.02 in ln V), and the shape and atoms relaxed, the pressure changes by +0.74 and −0.67 GPa, which is a bulk modulus of 35.2 GPa. Each 1% of volume changes a by 0.52%, b by 0.29% and c by 0.21%, and the angles too.", "The r²SCAN+rVV10 gap changes by +109 meV when squeezed and by −109 meV when stretched, so dE/d ln V is −5.45 eV and dE/dP is 154.5 meV per GPa.", "The least direct gap changes by +110 meV when squeezed and by −111 meV when stretched, so its dE/d ln V is −5.51 eV and its dE/dP is 156.4 meV per GPa."]}, "run_times": {"this_property": ["r²SCAN+rVV10 relaxation in a fixed cell, 7 runs (52 atoms, 96 k-points): from 18 s (1 step) to 53 s (7 steps) on 16 vCPUs, summing to 4.0 min.", "r²SCAN+rVV10 single point with band energies, 3 runs (52 atoms, 25 k-points, bands at 20 k-points): 10 to 11 s each on 16 vCPUs, summing to 32 s.", "Together these used 73 vCPU-minutes."]}}